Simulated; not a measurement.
{"series": "XPS shifts: pairs of H in oxygen vacancies in amorphous InGaZnO₄", "what_changes": "the site", "about": "These values are gathered from the members' own records, and the series may have further members that aren't given here. A pair of members is compared in the methods that have both. The methods disagree on it if two put it in opposite orders, each by more than any stated margin, and it's otherwise too close to tell if one is within that margin. Signs are counted likewise. A percentage is null where the mean size is within the margin. Agreement between methods doesn't show that they're right.", "quantities": [{"quantity": "the change from the perfect film in the mean initial-state shift of the O within 4 Å of the defect at charge 0, in eV", "methods_and_checks": ["Plane-wave PAW DFT in VASP 6.6.1, with the potentials In_d, Ga_d_GW, Zn, O and H, at 450 eV, in a periodic amorphous cell of about 72 metal atoms, made self-consistent at the one k-point (¼, ¼, ¼). Each run begins with a rough one in PBEsol, which in a charged cell gives a BRMIX warning, as it starts from neutral atoms. Every run is a single point at a structure that r²SCAN relaxed in our DFT code, in a cell that a learned potential had quenched. A defect's structure is a minimum from a search about one site. It needn't be the lowest there, nor its charge the stable one. The cell has one defect for about 100 O, and a uniform background cancels any charge. Its O are matched to the perfect film's by the least movement, which also names any vacant site, and a distance from the defect is from the nearest of that site and its H. r²SCAN and LAK are meta-GGAs, and HSE06 is a screened hybrid. A shift is a core electron's binding energy, as XPS sees it, less its element's mean in the perfect cell. An initial-state shift has no hole, and is that of the depth of r²SCAN's 1s level, for the metals too. A shift with the hole comes from the cost in total energy of taking an electron from one atom's O 1s, In 3d, Ga 2p or Zn 2p shell and out of the cell, while the valence electrons relax, without spin, and the atoms and the other core electrons are held. That cost less the 1s level's depth is set against its mean over eight O, or two atoms of that metal, drawn at random from the perfect cell, and the difference is added to the initial-state shift. A defect's cell is aligned with the perfect one on the levels of the half of the atoms that lie furthest from the defect. The atoms described are any hydroxyl's O, the nearest metal to any H on metal and, where electrons are trapped, the nearby metal or pair of metals whose spheres gain most s electrons in r²SCAN. Beside an H, those must also match the metals that hold the electrons in our DFT code. If that leaves no O or no metal, the most changed one is added, which is that within 4 Å whose 1s level the defect moves most, up or down. In, Ga and Zn count as bonded to O within 2.65, 2.35 and 2.5 Å, and to H within 2.45, 2.2 and 2.25, and H to O within 1.3. An initial-state shift can have the wrong sign beside a defect: in our first 450 or so defects, r²SCAN's hole added 0.4 to 1.0 eV at a hydroxyl, and took 0.3 to 1.0 eV from a metal with trapped electrons, 0.2 ± 0.1 from a hydride's metal and 0.1 ± 0.2 from an O beside a vacancy. Beside a charged defect that was alone, with no free carriers, the shifts would be roughly 0.2 eV higher for each positive charge and lower for each negative one, which can be 100% of them, and that isn't added. The few drawn atoms leave the zero of the shifts with a hole unsure by about 0.04 eV, or 8% of a shift of 0.5 eV. In five defects' cells, a cutoff of 600 eV or four k-points moved r²SCAN's shifts by at most 0.01 eV, or 2% of their mean size. Between gases, such shifts were within about 5% of those of PySCF with all electrons, though each metal had only two or three gases. No larger cell was tried, and no second code has repeated a film. Against hydroxyls' measured O 1s shifts in eight crystalline hydroxides and oxyhydroxides, r²SCAN's were 14% (0.16 eV) off on average, mostly too small, which passes our bar of 25%. LAK's and HSE06's were 12% off. In amorphous InGaZnO₄, ZnGa₂O₄ and ZnAl₂O₄, seven separations of O 1s from a metal's line, less the same in that metal's own oxide, were 92% (0.23 eV) off in r²SCAN, which misses that bar, though the sources themselves scatter by 0.1 to 0.3 eV. The shifts of metal–metal bonds in GaSe and InSe had the right sign and were 33% too small, but are too few for a test. No shift at a vacancy or a hydride was checked."], "members": [{"member": "cell 1, site 81", "r²SCAN": 0.06}, {"member": "cell 2, site 136", "note": "Its form leaves a lasting rearrangement of the film. Its form relaxes to another structure in HSE06.", "r²SCAN": -0.1}, {"member": "cell 2, site 148", "r²SCAN": 0.0}, {"member": "cell 3, site 110", "r²SCAN": 0.0}, {"member": "cell 3, site 151", "note": "Its form leaves a lasting rearrangement of the film.", "r²SCAN": -0.08}, {"member": "cell 4, site 130", "r²SCAN": 0.03}, {"member": "cell 4, site 162", "note": "Its form leaves a lasting rearrangement of the film.", "r²SCAN": -0.02}, {"member": "cell 5, site 102", "r²SCAN": 0.0}, {"member": "cell 5, site 92", "r²SCAN": 0.02}, {"member": "cell 6, site 119", "r²SCAN": 0.07}, {"member": "cell 6, site 132", "r²SCAN": -0.12}, {"member": "cell 7, site 117", "note": "Its form leaves a lasting rearrangement of the film.", "r²SCAN": -0.07}, {"member": "cell 7, site 140", "note": "Its form leaves a lasting rearrangement of the film.", "r²SCAN": 0.08}, {"member": "cell 8, site 114", "r²SCAN": 0.03}, {"member": "cell 8, site 155", "note": "Its form leaves a lasting rearrangement of the film.", "r²SCAN": 0.05}]}, {"quantity": "the change from the perfect film in the number of the cell's O with an initial-state shift of over +0.8 eV at charge 0", "methods_and_checks": ["Plane-wave PAW DFT in VASP 6.6.1, with the potentials In_d, Ga_d_GW, Zn, O and H, at 450 eV, in a periodic amorphous cell of about 72 metal atoms, made self-consistent at the one k-point (¼, ¼, ¼). Each run begins with a rough one in PBEsol, which in a charged cell gives a BRMIX warning, as it starts from neutral atoms. Every run is a single point at a structure that r²SCAN relaxed in our DFT code, in a cell that a learned potential had quenched. A defect's structure is a minimum from a search about one site. It needn't be the lowest there, nor its charge the stable one. The cell has one defect for about 100 O, and a uniform background cancels any charge. Its O are matched to the perfect film's by the least movement, which also names any vacant site, and a distance from the defect is from the nearest of that site and its H. r²SCAN and LAK are meta-GGAs, and HSE06 is a screened hybrid. A shift is a core electron's binding energy, as XPS sees it, less its element's mean in the perfect cell. An initial-state shift has no hole, and is that of the depth of r²SCAN's 1s level, for the metals too. A shift with the hole comes from the cost in total energy of taking an electron from one atom's O 1s, In 3d, Ga 2p or Zn 2p shell and out of the cell, while the valence electrons relax, without spin, and the atoms and the other core electrons are held. That cost less the 1s level's depth is set against its mean over eight O, or two atoms of that metal, drawn at random from the perfect cell, and the difference is added to the initial-state shift. A defect's cell is aligned with the perfect one on the levels of the half of the atoms that lie furthest from the defect. The atoms described are any hydroxyl's O, the nearest metal to any H on metal and, where electrons are trapped, the nearby metal or pair of metals whose spheres gain most s electrons in r²SCAN. Beside an H, those must also match the metals that hold the electrons in our DFT code. If that leaves no O or no metal, the most changed one is added, which is that within 4 Å whose 1s level the defect moves most, up or down. In, Ga and Zn count as bonded to O within 2.65, 2.35 and 2.5 Å, and to H within 2.45, 2.2 and 2.25, and H to O within 1.3. An initial-state shift can have the wrong sign beside a defect: in our first 450 or so defects, r²SCAN's hole added 0.4 to 1.0 eV at a hydroxyl, and took 0.3 to 1.0 eV from a metal with trapped electrons, 0.2 ± 0.1 from a hydride's metal and 0.1 ± 0.2 from an O beside a vacancy. Beside a charged defect that was alone, with no free carriers, the shifts would be roughly 0.2 eV higher for each positive charge and lower for each negative one, which can be 100% of them, and that isn't added. The few drawn atoms leave the zero of the shifts with a hole unsure by about 0.04 eV, or 8% of a shift of 0.5 eV. In five defects' cells, a cutoff of 600 eV or four k-points moved r²SCAN's shifts by at most 0.01 eV, or 2% of their mean size. Between gases, such shifts were within about 5% of those of PySCF with all electrons, though each metal had only two or three gases. No larger cell was tried, and no second code has repeated a film. Against hydroxyls' measured O 1s shifts in eight crystalline hydroxides and oxyhydroxides, r²SCAN's were 14% (0.16 eV) off on average, mostly too small, which passes our bar of 25%. LAK's and HSE06's were 12% off. In amorphous InGaZnO₄, ZnGa₂O₄ and ZnAl₂O₄, seven separations of O 1s from a metal's line, less the same in that metal's own oxide, were 92% (0.23 eV) off in r²SCAN, which misses that bar, though the sources themselves scatter by 0.1 to 0.3 eV. The shifts of metal–metal bonds in GaSe and InSe had the right sign and were 33% too small, but are too few for a test. No shift at a vacancy or a hydride was checked."], "members": [{"member": "cell 1, site 81", "r²SCAN": 0.0}, {"member": "cell 2, site 136", "note": "Its form leaves a lasting rearrangement of the film. Its form relaxes to another structure in HSE06.", "r²SCAN": 0.0}, {"member": "cell 2, site 148", "r²SCAN": 0.0}, {"member": "cell 3, site 110", "r²SCAN": 0.0}, {"member": "cell 3, site 151", "note": "Its form leaves a lasting rearrangement of the film.", "r²SCAN": -1.0}, {"member": "cell 4, site 130", "r²SCAN": 2.0}, {"member": "cell 4, site 162", "note": "Its form leaves a lasting rearrangement of the film.", "r²SCAN": 1.0}, {"member": "cell 5, site 102", "r²SCAN": 0.0}, {"member": "cell 5, site 92", "r²SCAN": 1.0}, {"member": "cell 6, site 119", "r²SCAN": 1.0}, {"member": "cell 6, site 132", "r²SCAN": 1.0}, {"member": "cell 7, site 117", "note": "Its form leaves a lasting rearrangement of the film.", "r²SCAN": 0.0}, {"member": "cell 7, site 140", "note": "Its form leaves a lasting rearrangement of the film.", "r²SCAN": 0.0}, {"member": "cell 8, site 114", "r²SCAN": 0.0}, {"member": "cell 8, site 155", "note": "Its form leaves a lasting rearrangement of the film.", "r²SCAN": 0.0}]}, {"quantity": "the change from the perfect film in the mean initial-state shift of the O other than a hydroxyl's within 4 Å of the defect at charge +2, in eV", "methods_and_checks": ["Plane-wave PAW DFT in VASP 6.6.1, with the potentials In_d, Ga_d_GW, Zn, O and H, at 450 eV, in a periodic amorphous cell of about 72 metal atoms, made self-consistent at the one k-point (¼, ¼, ¼). Each run begins with a rough one in PBEsol, which in a charged cell gives a BRMIX warning, as it starts from neutral atoms. Every run is a single point at a structure that r²SCAN relaxed in our DFT code, in a cell that a learned potential had quenched. A defect's structure is a minimum from a search about one site. It needn't be the lowest there, nor its charge the stable one. The cell has one defect for about 100 O, and a uniform background cancels any charge. Its O are matched to the perfect film's by the least movement, which also names any vacant site, and a distance from the defect is from the nearest of that site and its H. r²SCAN and LAK are meta-GGAs, and HSE06 is a screened hybrid. A shift is a core electron's binding energy, as XPS sees it, less its element's mean in the perfect cell. An initial-state shift has no hole, and is that of the depth of r²SCAN's 1s level, for the metals too. A shift with the hole comes from the cost in total energy of taking an electron from one atom's O 1s, In 3d, Ga 2p or Zn 2p shell and out of the cell, while the valence electrons relax, without spin, and the atoms and the other core electrons are held. That cost less the 1s level's depth is set against its mean over eight O, or two atoms of that metal, drawn at random from the perfect cell, and the difference is added to the initial-state shift. A defect's cell is aligned with the perfect one on the levels of the half of the atoms that lie furthest from the defect. The atoms described are any hydroxyl's O, the nearest metal to any H on metal and, where electrons are trapped, the nearby metal or pair of metals whose spheres gain most s electrons in r²SCAN. Beside an H, those must also match the metals that hold the electrons in our DFT code. If that leaves no O or no metal, the most changed one is added, which is that within 4 Å whose 1s level the defect moves most, up or down. In, Ga and Zn count as bonded to O within 2.65, 2.35 and 2.5 Å, and to H within 2.45, 2.2 and 2.25, and H to O within 1.3. An initial-state shift can have the wrong sign beside a defect: in our first 450 or so defects, r²SCAN's hole added 0.4 to 1.0 eV at a hydroxyl, and took 0.3 to 1.0 eV from a metal with trapped electrons, 0.2 ± 0.1 from a hydride's metal and 0.1 ± 0.2 from an O beside a vacancy. Beside a charged defect that was alone, with no free carriers, the shifts would be roughly 0.2 eV higher for each positive charge and lower for each negative one, which can be 100% of them, and that isn't added. The few drawn atoms leave the zero of the shifts with a hole unsure by about 0.04 eV, or 8% of a shift of 0.5 eV. In five defects' cells, a cutoff of 600 eV or four k-points moved r²SCAN's shifts by at most 0.01 eV, or 2% of their mean size. Between gases, such shifts were within about 5% of those of PySCF with all electrons, though each metal had only two or three gases. No larger cell was tried, and no second code has repeated a film. Against hydroxyls' measured O 1s shifts in eight crystalline hydroxides and oxyhydroxides, r²SCAN's were 14% (0.16 eV) off on average, mostly too small, which passes our bar of 25%. LAK's and HSE06's were 12% off. In amorphous InGaZnO₄, ZnGa₂O₄ and ZnAl₂O₄, seven separations of O 1s from a metal's line, less the same in that metal's own oxide, were 92% (0.23 eV) off in r²SCAN, which misses that bar, though the sources themselves scatter by 0.1 to 0.3 eV. The shifts of metal–metal bonds in GaSe and InSe had the right sign and were 33% too small, but are too few for a test. No shift at a vacancy or a hydride was checked."], "members": [{"member": "cell 1, site 81", "note": "Its form leaves a lasting rearrangement of the film.", "r²SCAN": 0.06}, {"member": "cell 1, site 94", "r²SCAN": 0.04}, {"member": "cell 2, site 148", "r²SCAN": 0.17}, {"member": "cell 3, site 110", "note": "Its form relaxes to another structure in HSE06.", "r²SCAN": 0.12}, {"member": "cell 3, site 151", "note": "Its form leaves a lasting rearrangement of the film.", "r²SCAN": 0.08}, {"member": "cell 4, site 130", "r²SCAN": 0.28}, {"member": "cell 4, site 162", "r²SCAN": 0.16}, {"member": "cell 5, site 102", "r²SCAN": 0.22}, {"member": "cell 5, site 92", "r²SCAN": 0.07}, {"member": "cell 6, site 119", "r²SCAN": 0.18}, {"member": "cell 6, site 132", "r²SCAN": 0.12}, {"member": "cell 7, site 117", "r²SCAN": 0.12}, {"member": "cell 7, site 140", "r²SCAN": 0.18}, {"member": "cell 8, site 114", "r²SCAN": 0.08}, {"member": "cell 8, site 155", "r²SCAN": 0.26}]}, {"quantity": "the change from the perfect film in the number of the cell's O other than a hydroxyl's with an initial-state shift of over +0.8 eV at charge +2", "methods_and_checks": ["Plane-wave PAW DFT in VASP 6.6.1, with the potentials In_d, Ga_d_GW, Zn, O and H, at 450 eV, in a periodic amorphous cell of about 72 metal atoms, made self-consistent at the one k-point (¼, ¼, ¼). Each run begins with a rough one in PBEsol, which in a charged cell gives a BRMIX warning, as it starts from neutral atoms. Every run is a single point at a structure that r²SCAN relaxed in our DFT code, in a cell that a learned potential had quenched. A defect's structure is a minimum from a search about one site. It needn't be the lowest there, nor its charge the stable one. The cell has one defect for about 100 O, and a uniform background cancels any charge. Its O are matched to the perfect film's by the least movement, which also names any vacant site, and a distance from the defect is from the nearest of that site and its H. r²SCAN and LAK are meta-GGAs, and HSE06 is a screened hybrid. A shift is a core electron's binding energy, as XPS sees it, less its element's mean in the perfect cell. An initial-state shift has no hole, and is that of the depth of r²SCAN's 1s level, for the metals too. A shift with the hole comes from the cost in total energy of taking an electron from one atom's O 1s, In 3d, Ga 2p or Zn 2p shell and out of the cell, while the valence electrons relax, without spin, and the atoms and the other core electrons are held. That cost less the 1s level's depth is set against its mean over eight O, or two atoms of that metal, drawn at random from the perfect cell, and the difference is added to the initial-state shift. A defect's cell is aligned with the perfect one on the levels of the half of the atoms that lie furthest from the defect. The atoms described are any hydroxyl's O, the nearest metal to any H on metal and, where electrons are trapped, the nearby metal or pair of metals whose spheres gain most s electrons in r²SCAN. Beside an H, those must also match the metals that hold the electrons in our DFT code. If that leaves no O or no metal, the most changed one is added, which is that within 4 Å whose 1s level the defect moves most, up or down. In, Ga and Zn count as bonded to O within 2.65, 2.35 and 2.5 Å, and to H within 2.45, 2.2 and 2.25, and H to O within 1.3. An initial-state shift can have the wrong sign beside a defect: in our first 450 or so defects, r²SCAN's hole added 0.4 to 1.0 eV at a hydroxyl, and took 0.3 to 1.0 eV from a metal with trapped electrons, 0.2 ± 0.1 from a hydride's metal and 0.1 ± 0.2 from an O beside a vacancy. Beside a charged defect that was alone, with no free carriers, the shifts would be roughly 0.2 eV higher for each positive charge and lower for each negative one, which can be 100% of them, and that isn't added. The few drawn atoms leave the zero of the shifts with a hole unsure by about 0.04 eV, or 8% of a shift of 0.5 eV. In five defects' cells, a cutoff of 600 eV or four k-points moved r²SCAN's shifts by at most 0.01 eV, or 2% of their mean size. Between gases, such shifts were within about 5% of those of PySCF with all electrons, though each metal had only two or three gases. No larger cell was tried, and no second code has repeated a film. Against hydroxyls' measured O 1s shifts in eight crystalline hydroxides and oxyhydroxides, r²SCAN's were 14% (0.16 eV) off on average, mostly too small, which passes our bar of 25%. LAK's and HSE06's were 12% off. In amorphous InGaZnO₄, ZnGa₂O₄ and ZnAl₂O₄, seven separations of O 1s from a metal's line, less the same in that metal's own oxide, were 92% (0.23 eV) off in r²SCAN, which misses that bar, though the sources themselves scatter by 0.1 to 0.3 eV. The shifts of metal–metal bonds in GaSe and InSe had the right sign and were 33% too small, but are too few for a test. No shift at a vacancy or a hydride was checked."], "members": [{"member": "cell 1, site 81", "note": "Its form leaves a lasting rearrangement of the film.", "r²SCAN": 0.0}, {"member": "cell 1, site 94", "r²SCAN": -1.0}, {"member": "cell 2, site 148", "r²SCAN": 1.0}, {"member": "cell 3, site 110", "note": "Its form relaxes to another structure in HSE06.", "r²SCAN": 3.0}, {"member": "cell 3, site 151", "note": "Its form leaves a lasting rearrangement of the film.", "r²SCAN": 1.0}, {"member": "cell 4, site 130", "r²SCAN": 2.0}, {"member": "cell 4, site 162", "r²SCAN": 3.0}, {"member": "cell 5, site 102", "r²SCAN": 0.0}, {"member": "cell 5, site 92", "r²SCAN": 1.0}, {"member": "cell 6, site 119", "r²SCAN": 7.0}, {"member": "cell 6, site 132", "r²SCAN": 2.0}, {"member": "cell 7, site 117", "r²SCAN": 0.0}, {"member": "cell 7, site 140", "r²SCAN": 0.0}, {"member": "cell 8, site 114", "r²SCAN": 0.0}, {"member": "cell 8, site 155", "r²SCAN": 1.0}]}, {"quantity": "the Ga 2p shift of the nearest metal to an H on metal at charge 0, with the hole, in eV", "methods_and_checks": ["Plane-wave PAW DFT in VASP 6.6.1, with the potentials In_d, Ga_d_GW, Zn, O and H, at 450 eV, in a periodic amorphous cell of about 72 metal atoms, made self-consistent at the one k-point (¼, ¼, ¼). Each run begins with a rough one in PBEsol, which in a charged cell gives a BRMIX warning, as it starts from neutral atoms. Every run is a single point at a structure that r²SCAN relaxed in our DFT code, in a cell that a learned potential had quenched. A defect's structure is a minimum from a search about one site. It needn't be the lowest there, nor its charge the stable one. The cell has one defect for about 100 O, and a uniform background cancels any charge. Its O are matched to the perfect film's by the least movement, which also names any vacant site, and a distance from the defect is from the nearest of that site and its H. r²SCAN and LAK are meta-GGAs, and HSE06 is a screened hybrid. A shift is a core electron's binding energy, as XPS sees it, less its element's mean in the perfect cell. An initial-state shift has no hole, and is that of the depth of r²SCAN's 1s level, for the metals too. A shift with the hole comes from the cost in total energy of taking an electron from one atom's O 1s, In 3d, Ga 2p or Zn 2p shell and out of the cell, while the valence electrons relax, without spin, and the atoms and the other core electrons are held. That cost less the 1s level's depth is set against its mean over eight O, or two atoms of that metal, drawn at random from the perfect cell, and the difference is added to the initial-state shift. A defect's cell is aligned with the perfect one on the levels of the half of the atoms that lie furthest from the defect. The atoms described are any hydroxyl's O, the nearest metal to any H on metal and, where electrons are trapped, the nearby metal or pair of metals whose spheres gain most s electrons in r²SCAN. Beside an H, those must also match the metals that hold the electrons in our DFT code. If that leaves no O or no metal, the most changed one is added, which is that within 4 Å whose 1s level the defect moves most, up or down. In, Ga and Zn count as bonded to O within 2.65, 2.35 and 2.5 Å, and to H within 2.45, 2.2 and 2.25, and H to O within 1.3. An initial-state shift can have the wrong sign beside a defect: in our first 450 or so defects, r²SCAN's hole added 0.4 to 1.0 eV at a hydroxyl, and took 0.3 to 1.0 eV from a metal with trapped electrons, 0.2 ± 0.1 from a hydride's metal and 0.1 ± 0.2 from an O beside a vacancy. Beside a charged defect that was alone, with no free carriers, the shifts would be roughly 0.2 eV higher for each positive charge and lower for each negative one, which can be 100% of them, and that isn't added. The few drawn atoms leave the zero of the shifts with a hole unsure by about 0.04 eV, or 8% of a shift of 0.5 eV. In five defects' cells, a cutoff of 600 eV or four k-points moved r²SCAN's shifts by at most 0.01 eV, or 2% of their mean size. Between gases, such shifts were within about 5% of those of PySCF with all electrons, though each metal had only two or three gases. No larger cell was tried, and no second code has repeated a film. Against hydroxyls' measured O 1s shifts in eight crystalline hydroxides and oxyhydroxides, r²SCAN's were 14% (0.16 eV) off on average, mostly too small, which passes our bar of 25%. LAK's and HSE06's were 12% off. In amorphous InGaZnO₄, ZnGa₂O₄ and ZnAl₂O₄, seven separations of O 1s from a metal's line, less the same in that metal's own oxide, were 92% (0.23 eV) off in r²SCAN, which misses that bar, though the sources themselves scatter by 0.1 to 0.3 eV. The shifts of metal–metal bonds in GaSe and InSe had the right sign and were 33% too small, but are too few for a test. No shift at a vacancy or a hydride was checked."], "members": [{"member": "cell 1, site 81, Ga 43 (3 O and 1 H)", "r²SCAN": 0.15, "LAK": 0.16, "HSE06": 0.15}, {"member": "cell 2, site 148, Ga 24 (4 O and 1 H)", "r²SCAN": 0.07, "LAK": 0.09, "HSE06": 0.06}, {"member": "cell 4, site 162, Ga 26 (3 O and 1 H)", "note": "Its form leaves a lasting rearrangement of the film.", "r²SCAN": -0.08, "LAK": -0.11, "HSE06": -0.09}, {"member": "cell 5, site 92, Ga 32 (3 O and 2 H)", "r²SCAN": 0.27, "LAK": 0.28, "HSE06": 0.32}, {"member": "cell 7, site 117, Ga 42 (3 O and 1 H)", "note": "Its form leaves a lasting rearrangement of the film.", "r²SCAN": 0.27, "LAK": 0.28, "HSE06": 0.27}, {"member": "cell 7, site 140, Ga 27 (3 O and 1 H)", "note": "Its form leaves a lasting rearrangement of the film.", "r²SCAN": -0.29, "LAK": -0.31, "HSE06": -0.33}, {"member": "cell 8, site 114, Ga 34 (3 O and 1 H)", "r²SCAN": 0.2, "LAK": 0.17, "HSE06": 0.2}], "agreement": {"margin": 0.05, "all methods": {"on_each_member's_sign": {"agree": 7, "disagree": 0}, "on_each_pair's_order": {"agree": 19, "disagree": 0, "too_close_to_tell": 2}}, "LAK against r²SCAN": {"on_each_member's_sign": {"agree": 7, "disagree": 0}, "on_each_pair's_order": {"agree": 19, "disagree": 0, "too_close_to_tell": 2}, "mean_difference": -0.00429, "mean_absolute_difference_as_percent_of_the_mean_size": 9.8, "mean_absolute_difference_in_changes_between_members_as_percent_of_their_mean_size": 10.4}, "HSE06 against r²SCAN": {"on_each_member's_sign": {"agree": 7, "disagree": 0}, "on_each_pair's_order": {"agree": 19, "disagree": 0, "too_close_to_tell": 2}, "mean_difference": -0.00143, "mean_absolute_difference_as_percent_of_the_mean_size": 8.3, "mean_absolute_difference_in_changes_between_members_as_percent_of_their_mean_size": 12.0}}}, {"quantity": "the Ga 2p shift of the nearest metal to an H on metal at charge +2, with the hole, in eV", "methods_and_checks": ["Plane-wave PAW DFT in VASP 6.6.1, with the potentials In_d, Ga_d_GW, Zn, O and H, at 450 eV, in a periodic amorphous cell of about 72 metal atoms, made self-consistent at the one k-point (¼, ¼, ¼). Each run begins with a rough one in PBEsol, which in a charged cell gives a BRMIX warning, as it starts from neutral atoms. Every run is a single point at a structure that r²SCAN relaxed in our DFT code, in a cell that a learned potential had quenched. A defect's structure is a minimum from a search about one site. It needn't be the lowest there, nor its charge the stable one. The cell has one defect for about 100 O, and a uniform background cancels any charge. Its O are matched to the perfect film's by the least movement, which also names any vacant site, and a distance from the defect is from the nearest of that site and its H. r²SCAN and LAK are meta-GGAs, and HSE06 is a screened hybrid. A shift is a core electron's binding energy, as XPS sees it, less its element's mean in the perfect cell. An initial-state shift has no hole, and is that of the depth of r²SCAN's 1s level, for the metals too. A shift with the hole comes from the cost in total energy of taking an electron from one atom's O 1s, In 3d, Ga 2p or Zn 2p shell and out of the cell, while the valence electrons relax, without spin, and the atoms and the other core electrons are held. That cost less the 1s level's depth is set against its mean over eight O, or two atoms of that metal, drawn at random from the perfect cell, and the difference is added to the initial-state shift. A defect's cell is aligned with the perfect one on the levels of the half of the atoms that lie furthest from the defect. The atoms described are any hydroxyl's O, the nearest metal to any H on metal and, where electrons are trapped, the nearby metal or pair of metals whose spheres gain most s electrons in r²SCAN. Beside an H, those must also match the metals that hold the electrons in our DFT code. If that leaves no O or no metal, the most changed one is added, which is that within 4 Å whose 1s level the defect moves most, up or down. In, Ga and Zn count as bonded to O within 2.65, 2.35 and 2.5 Å, and to H within 2.45, 2.2 and 2.25, and H to O within 1.3. An initial-state shift can have the wrong sign beside a defect: in our first 450 or so defects, r²SCAN's hole added 0.4 to 1.0 eV at a hydroxyl, and took 0.3 to 1.0 eV from a metal with trapped electrons, 0.2 ± 0.1 from a hydride's metal and 0.1 ± 0.2 from an O beside a vacancy. Beside a charged defect that was alone, with no free carriers, the shifts would be roughly 0.2 eV higher for each positive charge and lower for each negative one, which can be 100% of them, and that isn't added. The few drawn atoms leave the zero of the shifts with a hole unsure by about 0.04 eV, or 8% of a shift of 0.5 eV. In five defects' cells, a cutoff of 600 eV or four k-points moved r²SCAN's shifts by at most 0.01 eV, or 2% of their mean size. Between gases, such shifts were within about 5% of those of PySCF with all electrons, though each metal had only two or three gases. No larger cell was tried, and no second code has repeated a film. Against hydroxyls' measured O 1s shifts in eight crystalline hydroxides and oxyhydroxides, r²SCAN's were 14% (0.16 eV) off on average, mostly too small, which passes our bar of 25%. LAK's and HSE06's were 12% off. In amorphous InGaZnO₄, ZnGa₂O₄ and ZnAl₂O₄, seven separations of O 1s from a metal's line, less the same in that metal's own oxide, were 92% (0.23 eV) off in r²SCAN, which misses that bar, though the sources themselves scatter by 0.1 to 0.3 eV. The shifts of metal–metal bonds in GaSe and InSe had the right sign and were 33% too small, but are too few for a test. No shift at a vacancy or a hydride was checked."], "members": [{"member": "cell 1, site 81, Ga 43 (4 O and 1 H)", "note": "Its form leaves a lasting rearrangement of the film.", "r²SCAN": 0.35, "LAK": 0.4, "HSE06": 0.38}, {"member": "cell 2, site 148, Ga 24 (4 O and 1 H)", "r²SCAN": 0.1, "LAK": 0.13, "HSE06": 0.1}, {"member": "cell 4, site 162, Ga 26 (3 O and 1 H)", "r²SCAN": 0.19, "LAK": 0.16, "HSE06": 0.2}, {"member": "cell 7, site 117, Ga 42 (3 O and 1 H)", "r²SCAN": 0.41, "LAK": 0.42, "HSE06": 0.41}, {"member": "cell 7, site 140, Ga 27 (3 O and 1 H)", "r²SCAN": 0.35, "LAK": 0.35, "HSE06": 0.34}, {"member": "cell 8, site 114, Ga 39 (3 O and 1 H)", "r²SCAN": 0.7, "LAK": 0.67, "HSE06": 0.76}], "agreement": {"margin": 0.05, "all methods": {"on_each_member's_sign": {"agree": 6, "disagree": 0}, "on_each_pair's_order": {"agree": 12, "disagree": 0, "too_close_to_tell": 3}}, "LAK against r²SCAN": {"on_each_member's_sign": {"agree": 6, "disagree": 0}, "on_each_pair's_order": {"agree": 12, "disagree": 0, "too_close_to_tell": 3}, "mean_difference": 0.005, "mean_absolute_difference_as_percent_of_the_mean_size": 7.1, "mean_absolute_difference_in_changes_between_members_as_percent_of_their_mean_size": 16.1}, "HSE06 against r²SCAN": {"on_each_member's_sign": {"agree": 6, "disagree": 0}, "on_each_pair's_order": {"agree": 13, "disagree": 0, "too_close_to_tell": 2}, "mean_difference": 0.015, "mean_absolute_difference_as_percent_of_the_mean_size": 5.2, "mean_absolute_difference_in_changes_between_members_as_percent_of_their_mean_size": 12.3}}}, {"quantity": "the In 3d shift of the nearest metal to an H on metal at charge 0, with the hole, in eV", "methods_and_checks": ["Plane-wave PAW DFT in VASP 6.6.1, with the potentials In_d, Ga_d_GW, Zn, O and H, at 450 eV, in a periodic amorphous cell of about 72 metal atoms, made self-consistent at the one k-point (¼, ¼, ¼). Each run begins with a rough one in PBEsol, which in a charged cell gives a BRMIX warning, as it starts from neutral atoms. Every run is a single point at a structure that r²SCAN relaxed in our DFT code, in a cell that a learned potential had quenched. A defect's structure is a minimum from a search about one site. It needn't be the lowest there, nor its charge the stable one. The cell has one defect for about 100 O, and a uniform background cancels any charge. Its O are matched to the perfect film's by the least movement, which also names any vacant site, and a distance from the defect is from the nearest of that site and its H. r²SCAN and LAK are meta-GGAs, and HSE06 is a screened hybrid. A shift is a core electron's binding energy, as XPS sees it, less its element's mean in the perfect cell. An initial-state shift has no hole, and is that of the depth of r²SCAN's 1s level, for the metals too. A shift with the hole comes from the cost in total energy of taking an electron from one atom's O 1s, In 3d, Ga 2p or Zn 2p shell and out of the cell, while the valence electrons relax, without spin, and the atoms and the other core electrons are held. That cost less the 1s level's depth is set against its mean over eight O, or two atoms of that metal, drawn at random from the perfect cell, and the difference is added to the initial-state shift. A defect's cell is aligned with the perfect one on the levels of the half of the atoms that lie furthest from the defect. The atoms described are any hydroxyl's O, the nearest metal to any H on metal and, where electrons are trapped, the nearby metal or pair of metals whose spheres gain most s electrons in r²SCAN. Beside an H, those must also match the metals that hold the electrons in our DFT code. If that leaves no O or no metal, the most changed one is added, which is that within 4 Å whose 1s level the defect moves most, up or down. In, Ga and Zn count as bonded to O within 2.65, 2.35 and 2.5 Å, and to H within 2.45, 2.2 and 2.25, and H to O within 1.3. An initial-state shift can have the wrong sign beside a defect: in our first 450 or so defects, r²SCAN's hole added 0.4 to 1.0 eV at a hydroxyl, and took 0.3 to 1.0 eV from a metal with trapped electrons, 0.2 ± 0.1 from a hydride's metal and 0.1 ± 0.2 from an O beside a vacancy. Beside a charged defect that was alone, with no free carriers, the shifts would be roughly 0.2 eV higher for each positive charge and lower for each negative one, which can be 100% of them, and that isn't added. The few drawn atoms leave the zero of the shifts with a hole unsure by about 0.04 eV, or 8% of a shift of 0.5 eV. In five defects' cells, a cutoff of 600 eV or four k-points moved r²SCAN's shifts by at most 0.01 eV, or 2% of their mean size. Between gases, such shifts were within about 5% of those of PySCF with all electrons, though each metal had only two or three gases. No larger cell was tried, and no second code has repeated a film. Against hydroxyls' measured O 1s shifts in eight crystalline hydroxides and oxyhydroxides, r²SCAN's were 14% (0.16 eV) off on average, mostly too small, which passes our bar of 25%. LAK's and HSE06's were 12% off. In amorphous InGaZnO₄, ZnGa₂O₄ and ZnAl₂O₄, seven separations of O 1s from a metal's line, less the same in that metal's own oxide, were 92% (0.23 eV) off in r²SCAN, which misses that bar, though the sources themselves scatter by 0.1 to 0.3 eV. The shifts of metal–metal bonds in GaSe and InSe had the right sign and were 33% too small, but are too few for a test. No shift at a vacancy or a hydride was checked."], "members": [{"member": "cell 1, site 81, In 0 (4 O and 1 H)", "r²SCAN": 0.08, "LAK": 0.09, "HSE06": 0.06}, {"member": "cell 3, site 110, In 4 (4 O and 1 H)", "r²SCAN": 0.24, "LAK": 0.24, "HSE06": 0.22}, {"member": "cell 3, site 110, In 6 (4 O and 2 H)", "r²SCAN": 0.06, "LAK": 0.06, "HSE06": 0.06}, {"member": "cell 3, site 151, In 8 (5 O and 1 H)", "note": "Its form leaves a lasting rearrangement of the film.", "r²SCAN": -0.14, "LAK": -0.13, "HSE06": -0.14}, {"member": "cell 4, site 162, In 12 (4 O and 1 H)", "note": "Its form leaves a lasting rearrangement of the film.", "r²SCAN": 0.21, "LAK": 0.24, "HSE06": 0.2}, {"member": "cell 6, site 119, In 3 (5 O and 1 H)", "r²SCAN": -0.08, "LAK": -0.07, "HSE06": -0.09}, {"member": "cell 7, site 140, In 19 (4 O and 1 H)", "note": "Its form leaves a lasting rearrangement of the film.", "r²SCAN": -0.22, "LAK": -0.21, "HSE06": -0.3}, {"member": "cell 8, site 155, In 23 (3 O and 1 H)", "note": "Its form leaves a lasting rearrangement of the film.", "r²SCAN": 0.13, "LAK": 0.11, "HSE06": 0.15}], "agreement": {"margin": 0.05, "all methods": {"on_each_member's_sign": {"agree": 8, "disagree": 0}, "on_each_pair's_order": {"agree": 22, "disagree": 0, "too_close_to_tell": 6}}, "LAK against r²SCAN": {"on_each_member's_sign": {"agree": 8, "disagree": 0}, "on_each_pair's_order": {"agree": 24, "disagree": 0, "too_close_to_tell": 4}, "mean_difference": 0.00625, "mean_absolute_difference_as_percent_of_the_mean_size": 7.8, "mean_absolute_difference_in_changes_between_members_as_percent_of_their_mean_size": 7.7}, "HSE06 against r²SCAN": {"on_each_member's_sign": {"agree": 8, "disagree": 0}, "on_each_pair's_order": {"agree": 23, "disagree": 0, "too_close_to_tell": 5}, "mean_difference": -0.015, "mean_absolute_difference_as_percent_of_the_mean_size": 13.8, "mean_absolute_difference_in_changes_between_members_as_percent_of_their_mean_size": 15.3}}}, {"quantity": "the O 1s shift of a hydroxyl's O at charge +2, with the hole, in eV", "methods_and_checks": ["Plane-wave PAW DFT in VASP 6.6.1, with the potentials In_d, Ga_d_GW, Zn, O and H, at 450 eV, in a periodic amorphous cell of about 72 metal atoms, made self-consistent at the one k-point (¼, ¼, ¼). Each run begins with a rough one in PBEsol, which in a charged cell gives a BRMIX warning, as it starts from neutral atoms. Every run is a single point at a structure that r²SCAN relaxed in our DFT code, in a cell that a learned potential had quenched. A defect's structure is a minimum from a search about one site. It needn't be the lowest there, nor its charge the stable one. The cell has one defect for about 100 O, and a uniform background cancels any charge. Its O are matched to the perfect film's by the least movement, which also names any vacant site, and a distance from the defect is from the nearest of that site and its H. r²SCAN and LAK are meta-GGAs, and HSE06 is a screened hybrid. A shift is a core electron's binding energy, as XPS sees it, less its element's mean in the perfect cell. An initial-state shift has no hole, and is that of the depth of r²SCAN's 1s level, for the metals too. A shift with the hole comes from the cost in total energy of taking an electron from one atom's O 1s, In 3d, Ga 2p or Zn 2p shell and out of the cell, while the valence electrons relax, without spin, and the atoms and the other core electrons are held. That cost less the 1s level's depth is set against its mean over eight O, or two atoms of that metal, drawn at random from the perfect cell, and the difference is added to the initial-state shift. A defect's cell is aligned with the perfect one on the levels of the half of the atoms that lie furthest from the defect. The atoms described are any hydroxyl's O, the nearest metal to any H on metal and, where electrons are trapped, the nearby metal or pair of metals whose spheres gain most s electrons in r²SCAN. Beside an H, those must also match the metals that hold the electrons in our DFT code. If that leaves no O or no metal, the most changed one is added, which is that within 4 Å whose 1s level the defect moves most, up or down. In, Ga and Zn count as bonded to O within 2.65, 2.35 and 2.5 Å, and to H within 2.45, 2.2 and 2.25, and H to O within 1.3. An initial-state shift can have the wrong sign beside a defect: in our first 450 or so defects, r²SCAN's hole added 0.4 to 1.0 eV at a hydroxyl, and took 0.3 to 1.0 eV from a metal with trapped electrons, 0.2 ± 0.1 from a hydride's metal and 0.1 ± 0.2 from an O beside a vacancy. Beside a charged defect that was alone, with no free carriers, the shifts would be roughly 0.2 eV higher for each positive charge and lower for each negative one, which can be 100% of them, and that isn't added. The few drawn atoms leave the zero of the shifts with a hole unsure by about 0.04 eV, or 8% of a shift of 0.5 eV. In five defects' cells, a cutoff of 600 eV or four k-points moved r²SCAN's shifts by at most 0.01 eV, or 2% of their mean size. Between gases, such shifts were within about 5% of those of PySCF with all electrons, though each metal had only two or three gases. No larger cell was tried, and no second code has repeated a film. Against hydroxyls' measured O 1s shifts in eight crystalline hydroxides and oxyhydroxides, r²SCAN's were 14% (0.16 eV) off on average, mostly too small, which passes our bar of 25%. LAK's and HSE06's were 12% off. In amorphous InGaZnO₄, ZnGa₂O₄ and ZnAl₂O₄, seven separations of O 1s from a metal's line, less the same in that metal's own oxide, were 92% (0.23 eV) off in r²SCAN, which misses that bar, though the sources themselves scatter by 0.1 to 0.3 eV. The shifts of metal–metal bonds in GaSe and InSe had the right sign and were 33% too small, but are too few for a test. No shift at a vacancy or a hydride was checked."], "members": [{"member": "cell 1, site 81, O 100 (Ga2Zn)", "note": "Its form leaves a lasting rearrangement of the film.", "r²SCAN": 1.87, "LAK": 2.02, "HSE06": 1.88}, {"member": "cell 1, site 94, O 76 (InGa)", "r²SCAN": 1.14, "LAK": 1.25, "HSE06": 1.16}, {"member": "cell 2, site 148, O 106 (InGaZn)", "r²SCAN": 1.37, "LAK": 1.46, "HSE06": 1.37}, {"member": "cell 3, site 110, O 117 (InGa)", "note": "Its form relaxes to another structure in HSE06.", "r²SCAN": 1.08, "LAK": 1.18, "HSE06": 1.1}, {"member": "cell 3, site 151, O 86 (In2Zn)", "note": "Its form leaves a lasting rearrangement of the film.", "r²SCAN": 1.92, "LAK": 2.04, "HSE06": 1.97}, {"member": "cell 4, site 130, O 151 (In3)", "r²SCAN": 1.62, "LAK": 1.76, "HSE06": 1.64}, {"member": "cell 4, site 162, O 95 (Ga2)", "r²SCAN": 1.89, "LAK": 1.98, "HSE06": 1.92}, {"member": "cell 5, site 102, O 141 (InGa)", "r²SCAN": 1.55, "LAK": 1.69, "HSE06": 1.58}, {"member": "cell 5, site 92, O 135 (InGa)", "r²SCAN": 1.29, "LAK": 1.42, "HSE06": 1.32}, {"member": "cell 6, site 119, O 126 (In2)", "r²SCAN": 0.47, "LAK": 0.61, "HSE06": 0.46}, {"member": "cell 6, site 132, O 86 (GaZn2)", "r²SCAN": 2.0, "LAK": 2.15, "HSE06": 2.01}, {"member": "cell 7, site 117, O 155 (InZn2)", "r²SCAN": 0.99, "LAK": 1.09, "HSE06": 1.01}, {"member": "cell 7, site 140, O 85 (InGaZn)", "r²SCAN": 1.61, "LAK": 1.73, "HSE06": 1.63}, {"member": "cell 8, site 114, O 80 (In2)", "r²SCAN": 0.73, "LAK": 0.84, "HSE06": 0.71}, {"member": "cell 8, site 155, O 106 (InGaZn)", "r²SCAN": 1.89, "LAK": 2.05, "HSE06": 1.91}], "agreement": {"margin": 0.05, "all methods": {"on_each_member's_sign": {"agree": 15, "disagree": 0}, "on_each_pair's_order": {"agree": 95, "disagree": 0, "too_close_to_tell": 10}}, "LAK against r²SCAN": {"on_each_member's_sign": {"agree": 15, "disagree": 0}, "on_each_pair's_order": {"agree": 96, "disagree": 0, "too_close_to_tell": 9}, "mean_difference": 0.123, "mean_absolute_difference_as_percent_of_the_mean_size": 8.6, "mean_absolute_difference_in_changes_between_members_as_percent_of_their_mean_size": 5.0}, "HSE06 against r²SCAN": {"on_each_member's_sign": {"agree": 15, "disagree": 0}, "on_each_pair's_order": {"agree": 95, "disagree": 0, "too_close_to_tell": 10}, "mean_difference": 0.0167, "mean_absolute_difference_as_percent_of_the_mean_size": 1.4, "mean_absolute_difference_in_changes_between_members_as_percent_of_their_mean_size": 3.5}}}, {"quantity": "the O 1s shift of the most changed O within 4 Å at charge 0, with the hole, in eV", "methods_and_checks": ["Plane-wave PAW DFT in VASP 6.6.1, with the potentials In_d, Ga_d_GW, Zn, O and H, at 450 eV, in a periodic amorphous cell of about 72 metal atoms, made self-consistent at the one k-point (¼, ¼, ¼). Each run begins with a rough one in PBEsol, which in a charged cell gives a BRMIX warning, as it starts from neutral atoms. Every run is a single point at a structure that r²SCAN relaxed in our DFT code, in a cell that a learned potential had quenched. A defect's structure is a minimum from a search about one site. It needn't be the lowest there, nor its charge the stable one. The cell has one defect for about 100 O, and a uniform background cancels any charge. Its O are matched to the perfect film's by the least movement, which also names any vacant site, and a distance from the defect is from the nearest of that site and its H. r²SCAN and LAK are meta-GGAs, and HSE06 is a screened hybrid. A shift is a core electron's binding energy, as XPS sees it, less its element's mean in the perfect cell. An initial-state shift has no hole, and is that of the depth of r²SCAN's 1s level, for the metals too. A shift with the hole comes from the cost in total energy of taking an electron from one atom's O 1s, In 3d, Ga 2p or Zn 2p shell and out of the cell, while the valence electrons relax, without spin, and the atoms and the other core electrons are held. That cost less the 1s level's depth is set against its mean over eight O, or two atoms of that metal, drawn at random from the perfect cell, and the difference is added to the initial-state shift. A defect's cell is aligned with the perfect one on the levels of the half of the atoms that lie furthest from the defect. The atoms described are any hydroxyl's O, the nearest metal to any H on metal and, where electrons are trapped, the nearby metal or pair of metals whose spheres gain most s electrons in r²SCAN. Beside an H, those must also match the metals that hold the electrons in our DFT code. If that leaves no O or no metal, the most changed one is added, which is that within 4 Å whose 1s level the defect moves most, up or down. In, Ga and Zn count as bonded to O within 2.65, 2.35 and 2.5 Å, and to H within 2.45, 2.2 and 2.25, and H to O within 1.3. An initial-state shift can have the wrong sign beside a defect: in our first 450 or so defects, r²SCAN's hole added 0.4 to 1.0 eV at a hydroxyl, and took 0.3 to 1.0 eV from a metal with trapped electrons, 0.2 ± 0.1 from a hydride's metal and 0.1 ± 0.2 from an O beside a vacancy. Beside a charged defect that was alone, with no free carriers, the shifts would be roughly 0.2 eV higher for each positive charge and lower for each negative one, which can be 100% of them, and that isn't added. The few drawn atoms leave the zero of the shifts with a hole unsure by about 0.04 eV, or 8% of a shift of 0.5 eV. In five defects' cells, a cutoff of 600 eV or four k-points moved r²SCAN's shifts by at most 0.01 eV, or 2% of their mean size. Between gases, such shifts were within about 5% of those of PySCF with all electrons, though each metal had only two or three gases. No larger cell was tried, and no second code has repeated a film. Against hydroxyls' measured O 1s shifts in eight crystalline hydroxides and oxyhydroxides, r²SCAN's were 14% (0.16 eV) off on average, mostly too small, which passes our bar of 25%. LAK's and HSE06's were 12% off. In amorphous InGaZnO₄, ZnGa₂O₄ and ZnAl₂O₄, seven separations of O 1s from a metal's line, less the same in that metal's own oxide, were 92% (0.23 eV) off in r²SCAN, which misses that bar, though the sources themselves scatter by 0.1 to 0.3 eV. The shifts of metal–metal bonds in GaSe and InSe had the right sign and were 33% too small, but are too few for a test. No shift at a vacancy or a hydride was checked."], "members": [{"member": "cell 1, site 81, O 135 (InGaZn)", "r²SCAN": -0.21, "LAK": -0.21, "HSE06": -0.23}, {"member": "cell 2, site 136, O 152 (Ga2Zn)", "note": "Its form leaves a lasting rearrangement of the film. Its form relaxes to another structure in HSE06.", "r²SCAN": -0.29, "LAK": -0.3, "HSE06": -0.33}, {"member": "cell 2, site 148, O 78 (In2Zn2)", "r²SCAN": -0.77, "LAK": -0.81, "HSE06": -0.81}, {"member": "cell 3, site 110, O 87 (In2Ga)", "r²SCAN": -0.43, "LAK": -0.41, "HSE06": -0.44}, {"member": "cell 3, site 151, O 96 (GaZn3)", "note": "Its form leaves a lasting rearrangement of the film.", "r²SCAN": 0.58, "LAK": 0.55, "HSE06": 0.59}, {"member": "cell 4, site 130, O 96 (Ga2Zn2)", "r²SCAN": 1.21, "LAK": 1.22, "HSE06": 1.26}, {"member": "cell 4, site 162, O 74 (In2Zn2)", "note": "Its form leaves a lasting rearrangement of the film.", "r²SCAN": -0.11, "LAK": -0.15, "HSE06": -0.14}, {"member": "cell 5, site 102, O 81 (InZn3)", "r²SCAN": -0.74, "LAK": -0.79, "HSE06": -0.81}, {"member": "cell 5, site 92, O 146 (In2Ga)", "r²SCAN": -0.13, "LAK": -0.1, "HSE06": -0.12}, {"member": "cell 6, site 119, O 147 (In3Zn)", "r²SCAN": 0.19, "LAK": 0.2, "HSE06": 0.2}, {"member": "cell 6, site 132, O 86 (GaZn2)", "r²SCAN": -0.4, "LAK": -0.39, "HSE06": -0.45}, {"member": "cell 7, site 117, O 134 (In2GaZn)", "note": "Its form leaves a lasting rearrangement of the film.", "r²SCAN": -0.56, "LAK": -0.57, "HSE06": -0.55}, {"member": "cell 7, site 140, O 125 (InGaZn)", "note": "Its form leaves a lasting rearrangement of the film.", "r²SCAN": -0.43, "LAK": -0.41, "HSE06": -0.44}, {"member": "cell 8, site 114, O 147 (InGa2Zn)", "r²SCAN": 0.62, "LAK": 0.65, "HSE06": 0.64}, {"member": "cell 8, site 155, O 104 (InZn2)", "note": "Its form leaves a lasting rearrangement of the film.", "r²SCAN": -0.56, "LAK": -0.58, "HSE06": -0.61}], "agreement": {"margin": 0.05, "all methods": {"on_each_member's_sign": {"agree": 15, "disagree": 0}, "on_each_pair's_order": {"agree": 98, "disagree": 0, "too_close_to_tell": 7}}, "LAK against r²SCAN": {"on_each_member's_sign": {"agree": 15, "disagree": 0}, "on_each_pair's_order": {"agree": 98, "disagree": 0, "too_close_to_tell": 7}, "mean_difference": -0.00467, "mean_absolute_difference_as_percent_of_the_mean_size": 4.6, "mean_absolute_difference_in_changes_between_members_as_percent_of_their_mean_size": 5.0}, "HSE06 against r²SCAN": {"on_each_member's_sign": {"agree": 15, "disagree": 0}, "on_each_pair's_order": {"agree": 98, "disagree": 0, "too_close_to_tell": 7}, "mean_difference": -0.014, "mean_absolute_difference_as_percent_of_the_mean_size": 5.9, "mean_absolute_difference_in_changes_between_members_as_percent_of_their_mean_size": 6.2}}}, {"quantity": "the change from the perfect film in the mean initial-state shift of the O other than a hydroxyl's within 4 Å of the defect at charge 0 (with two electrons trapped on metals), in eV", "methods_and_checks": ["Plane-wave PAW DFT in VASP 6.6.1, with the potentials In_d, Ga_d_GW, Zn, O and H, at 450 eV, in a periodic amorphous cell of about 72 metal atoms, made self-consistent at the one k-point (¼, ¼, ¼). Each run begins with a rough one in PBEsol, which in a charged cell gives a BRMIX warning, as it starts from neutral atoms. Every run is a single point at a structure that r²SCAN relaxed in our DFT code, in a cell that a learned potential had quenched. A defect's structure is a minimum from a search about one site. It needn't be the lowest there, nor its charge the stable one. The cell has one defect for about 100 O, and a uniform background cancels any charge. Its O are matched to the perfect film's by the least movement, which also names any vacant site, and a distance from the defect is from the nearest of that site and its H. r²SCAN and LAK are meta-GGAs, and HSE06 is a screened hybrid. A shift is a core electron's binding energy, as XPS sees it, less its element's mean in the perfect cell. An initial-state shift has no hole, and is that of the depth of r²SCAN's 1s level, for the metals too. A shift with the hole comes from the cost in total energy of taking an electron from one atom's O 1s, In 3d, Ga 2p or Zn 2p shell and out of the cell, while the valence electrons relax, without spin, and the atoms and the other core electrons are held. That cost less the 1s level's depth is set against its mean over eight O, or two atoms of that metal, drawn at random from the perfect cell, and the difference is added to the initial-state shift. A defect's cell is aligned with the perfect one on the levels of the half of the atoms that lie furthest from the defect. The atoms described are any hydroxyl's O, the nearest metal to any H on metal and, where electrons are trapped, the nearby metal or pair of metals whose spheres gain most s electrons in r²SCAN. Beside an H, those must also match the metals that hold the electrons in our DFT code. If that leaves no O or no metal, the most changed one is added, which is that within 4 Å whose 1s level the defect moves most, up or down. In, Ga and Zn count as bonded to O within 2.65, 2.35 and 2.5 Å, and to H within 2.45, 2.2 and 2.25, and H to O within 1.3. An initial-state shift can have the wrong sign beside a defect: in our first 450 or so defects, r²SCAN's hole added 0.4 to 1.0 eV at a hydroxyl, and took 0.3 to 1.0 eV from a metal with trapped electrons, 0.2 ± 0.1 from a hydride's metal and 0.1 ± 0.2 from an O beside a vacancy. Beside a charged defect that was alone, with no free carriers, the shifts would be roughly 0.2 eV higher for each positive charge and lower for each negative one, which can be 100% of them, and that isn't added. The few drawn atoms leave the zero of the shifts with a hole unsure by about 0.04 eV, or 8% of a shift of 0.5 eV. In five defects' cells, a cutoff of 600 eV or four k-points moved r²SCAN's shifts by at most 0.01 eV, or 2% of their mean size. Between gases, such shifts were within about 5% of those of PySCF with all electrons, though each metal had only two or three gases. No larger cell was tried, and no second code has repeated a film. Against hydroxyls' measured O 1s shifts in eight crystalline hydroxides and oxyhydroxides, r²SCAN's were 14% (0.16 eV) off on average, mostly too small, which passes our bar of 25%. LAK's and HSE06's were 12% off. In amorphous InGaZnO₄, ZnGa₂O₄ and ZnAl₂O₄, seven separations of O 1s from a metal's line, less the same in that metal's own oxide, were 92% (0.23 eV) off in r²SCAN, which misses that bar, though the sources themselves scatter by 0.1 to 0.3 eV. The shifts of metal–metal bonds in GaSe and InSe had the right sign and were 33% too small, but are too few for a test. No shift at a vacancy or a hydride was checked."], "members": [{"member": "cell 1, site 94", "note": "Its form is shallow in r²SCAN, and may ionise in a larger cell. Its form leaves a lasting rearrangement of the film. Its form lies over another that a wider search found at its site.", "r²SCAN": 0.1}, {"member": "cell 1, site 94, from a later search", "note": "Its form leaves a lasting rearrangement of the film.", "r²SCAN": 0.21}]}, {"quantity": "the change from the perfect film in the number of the cell's O other than a hydroxyl's with an initial-state shift of over +0.8 eV at charge 0 (with two electrons trapped on metals)", "methods_and_checks": ["Plane-wave PAW DFT in VASP 6.6.1, with the potentials In_d, Ga_d_GW, Zn, O and H, at 450 eV, in a periodic amorphous cell of about 72 metal atoms, made self-consistent at the one k-point (¼, ¼, ¼). Each run begins with a rough one in PBEsol, which in a charged cell gives a BRMIX warning, as it starts from neutral atoms. Every run is a single point at a structure that r²SCAN relaxed in our DFT code, in a cell that a learned potential had quenched. A defect's structure is a minimum from a search about one site. It needn't be the lowest there, nor its charge the stable one. The cell has one defect for about 100 O, and a uniform background cancels any charge. Its O are matched to the perfect film's by the least movement, which also names any vacant site, and a distance from the defect is from the nearest of that site and its H. r²SCAN and LAK are meta-GGAs, and HSE06 is a screened hybrid. A shift is a core electron's binding energy, as XPS sees it, less its element's mean in the perfect cell. An initial-state shift has no hole, and is that of the depth of r²SCAN's 1s level, for the metals too. A shift with the hole comes from the cost in total energy of taking an electron from one atom's O 1s, In 3d, Ga 2p or Zn 2p shell and out of the cell, while the valence electrons relax, without spin, and the atoms and the other core electrons are held. That cost less the 1s level's depth is set against its mean over eight O, or two atoms of that metal, drawn at random from the perfect cell, and the difference is added to the initial-state shift. A defect's cell is aligned with the perfect one on the levels of the half of the atoms that lie furthest from the defect. The atoms described are any hydroxyl's O, the nearest metal to any H on metal and, where electrons are trapped, the nearby metal or pair of metals whose spheres gain most s electrons in r²SCAN. Beside an H, those must also match the metals that hold the electrons in our DFT code. If that leaves no O or no metal, the most changed one is added, which is that within 4 Å whose 1s level the defect moves most, up or down. In, Ga and Zn count as bonded to O within 2.65, 2.35 and 2.5 Å, and to H within 2.45, 2.2 and 2.25, and H to O within 1.3. An initial-state shift can have the wrong sign beside a defect: in our first 450 or so defects, r²SCAN's hole added 0.4 to 1.0 eV at a hydroxyl, and took 0.3 to 1.0 eV from a metal with trapped electrons, 0.2 ± 0.1 from a hydride's metal and 0.1 ± 0.2 from an O beside a vacancy. Beside a charged defect that was alone, with no free carriers, the shifts would be roughly 0.2 eV higher for each positive charge and lower for each negative one, which can be 100% of them, and that isn't added. The few drawn atoms leave the zero of the shifts with a hole unsure by about 0.04 eV, or 8% of a shift of 0.5 eV. In five defects' cells, a cutoff of 600 eV or four k-points moved r²SCAN's shifts by at most 0.01 eV, or 2% of their mean size. Between gases, such shifts were within about 5% of those of PySCF with all electrons, though each metal had only two or three gases. No larger cell was tried, and no second code has repeated a film. Against hydroxyls' measured O 1s shifts in eight crystalline hydroxides and oxyhydroxides, r²SCAN's were 14% (0.16 eV) off on average, mostly too small, which passes our bar of 25%. LAK's and HSE06's were 12% off. In amorphous InGaZnO₄, ZnGa₂O₄ and ZnAl₂O₄, seven separations of O 1s from a metal's line, less the same in that metal's own oxide, were 92% (0.23 eV) off in r²SCAN, which misses that bar, though the sources themselves scatter by 0.1 to 0.3 eV. The shifts of metal–metal bonds in GaSe and InSe had the right sign and were 33% too small, but are too few for a test. No shift at a vacancy or a hydride was checked."], "members": [{"member": "cell 1, site 94", "note": "Its form is shallow in r²SCAN, and may ionise in a larger cell. Its form leaves a lasting rearrangement of the film. Its form lies over another that a wider search found at its site.", "r²SCAN": 0.0}, {"member": "cell 1, site 94, from a later search", "note": "Its form leaves a lasting rearrangement of the film.", "r²SCAN": -1.0}]}, {"quantity": "the In 3d shift of the nearest metal to an H on metal at charge 0 (with two electrons trapped on metals), with the hole, in eV", "methods_and_checks": ["Plane-wave PAW DFT in VASP 6.6.1, with the potentials In_d, Ga_d_GW, Zn, O and H, at 450 eV, in a periodic amorphous cell of about 72 metal atoms, made self-consistent at the one k-point (¼, ¼, ¼). Each run begins with a rough one in PBEsol, which in a charged cell gives a BRMIX warning, as it starts from neutral atoms. Every run is a single point at a structure that r²SCAN relaxed in our DFT code, in a cell that a learned potential had quenched. A defect's structure is a minimum from a search about one site. It needn't be the lowest there, nor its charge the stable one. The cell has one defect for about 100 O, and a uniform background cancels any charge. Its O are matched to the perfect film's by the least movement, which also names any vacant site, and a distance from the defect is from the nearest of that site and its H. r²SCAN and LAK are meta-GGAs, and HSE06 is a screened hybrid. A shift is a core electron's binding energy, as XPS sees it, less its element's mean in the perfect cell. An initial-state shift has no hole, and is that of the depth of r²SCAN's 1s level, for the metals too. A shift with the hole comes from the cost in total energy of taking an electron from one atom's O 1s, In 3d, Ga 2p or Zn 2p shell and out of the cell, while the valence electrons relax, without spin, and the atoms and the other core electrons are held. That cost less the 1s level's depth is set against its mean over eight O, or two atoms of that metal, drawn at random from the perfect cell, and the difference is added to the initial-state shift. A defect's cell is aligned with the perfect one on the levels of the half of the atoms that lie furthest from the defect. The atoms described are any hydroxyl's O, the nearest metal to any H on metal and, where electrons are trapped, the nearby metal or pair of metals whose spheres gain most s electrons in r²SCAN. Beside an H, those must also match the metals that hold the electrons in our DFT code. If that leaves no O or no metal, the most changed one is added, which is that within 4 Å whose 1s level the defect moves most, up or down. In, Ga and Zn count as bonded to O within 2.65, 2.35 and 2.5 Å, and to H within 2.45, 2.2 and 2.25, and H to O within 1.3. An initial-state shift can have the wrong sign beside a defect: in our first 450 or so defects, r²SCAN's hole added 0.4 to 1.0 eV at a hydroxyl, and took 0.3 to 1.0 eV from a metal with trapped electrons, 0.2 ± 0.1 from a hydride's metal and 0.1 ± 0.2 from an O beside a vacancy. Beside a charged defect that was alone, with no free carriers, the shifts would be roughly 0.2 eV higher for each positive charge and lower for each negative one, which can be 100% of them, and that isn't added. The few drawn atoms leave the zero of the shifts with a hole unsure by about 0.04 eV, or 8% of a shift of 0.5 eV. In five defects' cells, a cutoff of 600 eV or four k-points moved r²SCAN's shifts by at most 0.01 eV, or 2% of their mean size. Between gases, such shifts were within about 5% of those of PySCF with all electrons, though each metal had only two or three gases. No larger cell was tried, and no second code has repeated a film. Against hydroxyls' measured O 1s shifts in eight crystalline hydroxides and oxyhydroxides, r²SCAN's were 14% (0.16 eV) off on average, mostly too small, which passes our bar of 25%. LAK's and HSE06's were 12% off. In amorphous InGaZnO₄, ZnGa₂O₄ and ZnAl₂O₄, seven separations of O 1s from a metal's line, less the same in that metal's own oxide, were 92% (0.23 eV) off in r²SCAN, which misses that bar, though the sources themselves scatter by 0.1 to 0.3 eV. The shifts of metal–metal bonds in GaSe and InSe had the right sign and were 33% too small, but are too few for a test. No shift at a vacancy or a hydride was checked."], "members": [{"member": "cell 1, site 94, In 13 (4 O and 1 H)", "note": "Its form is shallow in r²SCAN, and may ionise in a larger cell. Its form leaves a lasting rearrangement of the film. Its form lies over another that a wider search found at its site.", "r²SCAN": -0.09, "LAK": -0.14, "HSE06": -0.12}, {"member": "cell 1, site 94, from a later search, In 13 (4 O and 1 H)", "note": "Its form leaves a lasting rearrangement of the film.", "r²SCAN": 0.0, "LAK": -0.04, "HSE06": -0.02}], "agreement": {"margin": 0.05, "all methods": {"on_each_member's_sign": {"agree": 1, "disagree": 0, "too_close_to_tell": 1}, "on_each_pair's_order": {"agree": 1, "disagree": 0}}, "LAK against r²SCAN": {"on_each_member's_sign": {"agree": 1, "disagree": 0, "too_close_to_tell": 1}, "on_each_pair's_order": {"agree": 1, "disagree": 0}, "mean_difference": -0.045, "mean_absolute_difference_as_percent_of_the_mean_size": null, "mean_absolute_difference_in_changes_between_members_as_percent_of_their_mean_size": 11.1}, "HSE06 against r²SCAN": {"on_each_member's_sign": {"agree": 1, "disagree": 0, "too_close_to_tell": 1}, "on_each_pair's_order": {"agree": 1, "disagree": 0}, "mean_difference": -0.025, "mean_absolute_difference_as_percent_of_the_mean_size": null, "mean_absolute_difference_in_changes_between_members_as_percent_of_their_mean_size": 11.1}}}, {"quantity": "the In 3d shift of the nearest metal to an H on metal at charge +2, with the hole, in eV", "methods_and_checks": ["Plane-wave PAW DFT in VASP 6.6.1, with the potentials In_d, Ga_d_GW, Zn, O and H, at 450 eV, in a periodic amorphous cell of about 72 metal atoms, made self-consistent at the one k-point (¼, ¼, ¼). Each run begins with a rough one in PBEsol, which in a charged cell gives a BRMIX warning, as it starts from neutral atoms. Every run is a single point at a structure that r²SCAN relaxed in our DFT code, in a cell that a learned potential had quenched. A defect's structure is a minimum from a search about one site. It needn't be the lowest there, nor its charge the stable one. The cell has one defect for about 100 O, and a uniform background cancels any charge. Its O are matched to the perfect film's by the least movement, which also names any vacant site, and a distance from the defect is from the nearest of that site and its H. r²SCAN and LAK are meta-GGAs, and HSE06 is a screened hybrid. A shift is a core electron's binding energy, as XPS sees it, less its element's mean in the perfect cell. An initial-state shift has no hole, and is that of the depth of r²SCAN's 1s level, for the metals too. A shift with the hole comes from the cost in total energy of taking an electron from one atom's O 1s, In 3d, Ga 2p or Zn 2p shell and out of the cell, while the valence electrons relax, without spin, and the atoms and the other core electrons are held. That cost less the 1s level's depth is set against its mean over eight O, or two atoms of that metal, drawn at random from the perfect cell, and the difference is added to the initial-state shift. A defect's cell is aligned with the perfect one on the levels of the half of the atoms that lie furthest from the defect. The atoms described are any hydroxyl's O, the nearest metal to any H on metal and, where electrons are trapped, the nearby metal or pair of metals whose spheres gain most s electrons in r²SCAN. Beside an H, those must also match the metals that hold the electrons in our DFT code. If that leaves no O or no metal, the most changed one is added, which is that within 4 Å whose 1s level the defect moves most, up or down. In, Ga and Zn count as bonded to O within 2.65, 2.35 and 2.5 Å, and to H within 2.45, 2.2 and 2.25, and H to O within 1.3. An initial-state shift can have the wrong sign beside a defect: in our first 450 or so defects, r²SCAN's hole added 0.4 to 1.0 eV at a hydroxyl, and took 0.3 to 1.0 eV from a metal with trapped electrons, 0.2 ± 0.1 from a hydride's metal and 0.1 ± 0.2 from an O beside a vacancy. Beside a charged defect that was alone, with no free carriers, the shifts would be roughly 0.2 eV higher for each positive charge and lower for each negative one, which can be 100% of them, and that isn't added. The few drawn atoms leave the zero of the shifts with a hole unsure by about 0.04 eV, or 8% of a shift of 0.5 eV. In five defects' cells, a cutoff of 600 eV or four k-points moved r²SCAN's shifts by at most 0.01 eV, or 2% of their mean size. Between gases, such shifts were within about 5% of those of PySCF with all electrons, though each metal had only two or three gases. No larger cell was tried, and no second code has repeated a film. Against hydroxyls' measured O 1s shifts in eight crystalline hydroxides and oxyhydroxides, r²SCAN's were 14% (0.16 eV) off on average, mostly too small, which passes our bar of 25%. LAK's and HSE06's were 12% off. In amorphous InGaZnO₄, ZnGa₂O₄ and ZnAl₂O₄, seven separations of O 1s from a metal's line, less the same in that metal's own oxide, were 92% (0.23 eV) off in r²SCAN, which misses that bar, though the sources themselves scatter by 0.1 to 0.3 eV. The shifts of metal–metal bonds in GaSe and InSe had the right sign and were 33% too small, but are too few for a test. No shift at a vacancy or a hydride was checked."], "members": [{"member": "cell 1, site 94, In 13 (4 O and 1 H)", "r²SCAN": 0.03, "LAK": 0.0, "HSE06": 0.0}, {"member": "cell 3, site 110, In 4 (4 O and 1 H)", "note": "Its form relaxes to another structure in HSE06.", "r²SCAN": 0.52, "LAK": 0.52, "HSE06": 0.55}, {"member": "cell 5, site 92, In 12 (5 O and 1 H)", "r²SCAN": 0.1, "LAK": 0.12, "HSE06": 0.11}, {"member": "cell 8, site 155, In 23 (5 O and 1 H)", "r²SCAN": 0.46, "LAK": 0.46, "HSE06": 0.48}], "agreement": {"margin": 0.05, "all methods": {"on_each_member's_sign": {"agree": 3, "disagree": 0, "too_close_to_tell": 1}, "on_each_pair's_order": {"agree": 6, "disagree": 0}}, "LAK against r²SCAN": {"on_each_member's_sign": {"agree": 3, "disagree": 0, "too_close_to_tell": 1}, "on_each_pair's_order": {"agree": 6, "disagree": 0}, "mean_difference": -0.0025, "mean_absolute_difference_as_percent_of_the_mean_size": 4.5, "mean_absolute_difference_in_changes_between_members_as_percent_of_their_mean_size": 8.2}, "HSE06 against r²SCAN": {"on_each_member's_sign": {"agree": 3, "disagree": 0, "too_close_to_tell": 1}, "on_each_pair's_order": {"agree": 6, "disagree": 0}, "mean_difference": 0.0075, "mean_absolute_difference_as_percent_of_the_mean_size": 8.1, "mean_absolute_difference_in_changes_between_members_as_percent_of_their_mean_size": 10.4}}}, {"quantity": "the In 3d shift of a metal with a share of the trapped electrons at charge 0 (with two electrons trapped on metals), with the hole, in eV", "methods_and_checks": ["Plane-wave PAW DFT in VASP 6.6.1, with the potentials In_d, Ga_d_GW, Zn, O and H, at 450 eV, in a periodic amorphous cell of about 72 metal atoms, made self-consistent at the one k-point (¼, ¼, ¼). Each run begins with a rough one in PBEsol, which in a charged cell gives a BRMIX warning, as it starts from neutral atoms. Every run is a single point at a structure that r²SCAN relaxed in our DFT code, in a cell that a learned potential had quenched. A defect's structure is a minimum from a search about one site. It needn't be the lowest there, nor its charge the stable one. The cell has one defect for about 100 O, and a uniform background cancels any charge. Its O are matched to the perfect film's by the least movement, which also names any vacant site, and a distance from the defect is from the nearest of that site and its H. r²SCAN and LAK are meta-GGAs, and HSE06 is a screened hybrid. A shift is a core electron's binding energy, as XPS sees it, less its element's mean in the perfect cell. An initial-state shift has no hole, and is that of the depth of r²SCAN's 1s level, for the metals too. A shift with the hole comes from the cost in total energy of taking an electron from one atom's O 1s, In 3d, Ga 2p or Zn 2p shell and out of the cell, while the valence electrons relax, without spin, and the atoms and the other core electrons are held. That cost less the 1s level's depth is set against its mean over eight O, or two atoms of that metal, drawn at random from the perfect cell, and the difference is added to the initial-state shift. A defect's cell is aligned with the perfect one on the levels of the half of the atoms that lie furthest from the defect. The atoms described are any hydroxyl's O, the nearest metal to any H on metal and, where electrons are trapped, the nearby metal or pair of metals whose spheres gain most s electrons in r²SCAN. Beside an H, those must also match the metals that hold the electrons in our DFT code. If that leaves no O or no metal, the most changed one is added, which is that within 4 Å whose 1s level the defect moves most, up or down. In, Ga and Zn count as bonded to O within 2.65, 2.35 and 2.5 Å, and to H within 2.45, 2.2 and 2.25, and H to O within 1.3. An initial-state shift can have the wrong sign beside a defect: in our first 450 or so defects, r²SCAN's hole added 0.4 to 1.0 eV at a hydroxyl, and took 0.3 to 1.0 eV from a metal with trapped electrons, 0.2 ± 0.1 from a hydride's metal and 0.1 ± 0.2 from an O beside a vacancy. Beside a charged defect that was alone, with no free carriers, the shifts would be roughly 0.2 eV higher for each positive charge and lower for each negative one, which can be 100% of them, and that isn't added. The few drawn atoms leave the zero of the shifts with a hole unsure by about 0.04 eV, or 8% of a shift of 0.5 eV. In five defects' cells, a cutoff of 600 eV or four k-points moved r²SCAN's shifts by at most 0.01 eV, or 2% of their mean size. Between gases, such shifts were within about 5% of those of PySCF with all electrons, though each metal had only two or three gases. No larger cell was tried, and no second code has repeated a film. Against hydroxyls' measured O 1s shifts in eight crystalline hydroxides and oxyhydroxides, r²SCAN's were 14% (0.16 eV) off on average, mostly too small, which passes our bar of 25%. LAK's and HSE06's were 12% off. In amorphous InGaZnO₄, ZnGa₂O₄ and ZnAl₂O₄, seven separations of O 1s from a metal's line, less the same in that metal's own oxide, were 92% (0.23 eV) off in r²SCAN, which misses that bar, though the sources themselves scatter by 0.1 to 0.3 eV. The shifts of metal–metal bonds in GaSe and InSe had the right sign and were 33% too small, but are too few for a test. No shift at a vacancy or a hydride was checked."], "members": [{"member": "cell 1, site 94, In 17 (3 O)", "note": "Its form is shallow in r²SCAN, and may ionise in a larger cell. Its form leaves a lasting rearrangement of the film. Its form lies over another that a wider search found at its site.", "r²SCAN": -0.89, "LAK": -0.85, "HSE06": -1.01}, {"member": "cell 1, site 94, from a later search, In 17 (3 O)", "note": "Its form leaves a lasting rearrangement of the film.", "r²SCAN": -0.48, "LAK": -0.43, "HSE06": -0.55}], "agreement": {"margin": 0.05, "all methods": {"on_each_member's_sign": {"agree": 2, "disagree": 0}, "on_each_pair's_order": {"agree": 1, "disagree": 0}}, "LAK against r²SCAN": {"on_each_member's_sign": {"agree": 2, "disagree": 0}, "on_each_pair's_order": {"agree": 1, "disagree": 0}, "mean_difference": 0.045, "mean_absolute_difference_as_percent_of_the_mean_size": 6.6, "mean_absolute_difference_in_changes_between_members_as_percent_of_their_mean_size": 2.4}, "HSE06 against r²SCAN": {"on_each_member's_sign": {"agree": 2, "disagree": 0}, "on_each_pair's_order": {"agree": 1, "disagree": 0}, "mean_difference": -0.095, "mean_absolute_difference_as_percent_of_the_mean_size": 13.9, "mean_absolute_difference_in_changes_between_members_as_percent_of_their_mean_size": 12.2}}}, {"quantity": "the O 1s shift of a hydroxyl's O at charge 0 (with two electrons trapped on metals), with the hole, in eV", "methods_and_checks": ["Plane-wave PAW DFT in VASP 6.6.1, with the potentials In_d, Ga_d_GW, Zn, O and H, at 450 eV, in a periodic amorphous cell of about 72 metal atoms, made self-consistent at the one k-point (¼, ¼, ¼). Each run begins with a rough one in PBEsol, which in a charged cell gives a BRMIX warning, as it starts from neutral atoms. Every run is a single point at a structure that r²SCAN relaxed in our DFT code, in a cell that a learned potential had quenched. A defect's structure is a minimum from a search about one site. It needn't be the lowest there, nor its charge the stable one. The cell has one defect for about 100 O, and a uniform background cancels any charge. Its O are matched to the perfect film's by the least movement, which also names any vacant site, and a distance from the defect is from the nearest of that site and its H. r²SCAN and LAK are meta-GGAs, and HSE06 is a screened hybrid. A shift is a core electron's binding energy, as XPS sees it, less its element's mean in the perfect cell. An initial-state shift has no hole, and is that of the depth of r²SCAN's 1s level, for the metals too. A shift with the hole comes from the cost in total energy of taking an electron from one atom's O 1s, In 3d, Ga 2p or Zn 2p shell and out of the cell, while the valence electrons relax, without spin, and the atoms and the other core electrons are held. That cost less the 1s level's depth is set against its mean over eight O, or two atoms of that metal, drawn at random from the perfect cell, and the difference is added to the initial-state shift. A defect's cell is aligned with the perfect one on the levels of the half of the atoms that lie furthest from the defect. The atoms described are any hydroxyl's O, the nearest metal to any H on metal and, where electrons are trapped, the nearby metal or pair of metals whose spheres gain most s electrons in r²SCAN. Beside an H, those must also match the metals that hold the electrons in our DFT code. If that leaves no O or no metal, the most changed one is added, which is that within 4 Å whose 1s level the defect moves most, up or down. In, Ga and Zn count as bonded to O within 2.65, 2.35 and 2.5 Å, and to H within 2.45, 2.2 and 2.25, and H to O within 1.3. An initial-state shift can have the wrong sign beside a defect: in our first 450 or so defects, r²SCAN's hole added 0.4 to 1.0 eV at a hydroxyl, and took 0.3 to 1.0 eV from a metal with trapped electrons, 0.2 ± 0.1 from a hydride's metal and 0.1 ± 0.2 from an O beside a vacancy. Beside a charged defect that was alone, with no free carriers, the shifts would be roughly 0.2 eV higher for each positive charge and lower for each negative one, which can be 100% of them, and that isn't added. The few drawn atoms leave the zero of the shifts with a hole unsure by about 0.04 eV, or 8% of a shift of 0.5 eV. In five defects' cells, a cutoff of 600 eV or four k-points moved r²SCAN's shifts by at most 0.01 eV, or 2% of their mean size. Between gases, such shifts were within about 5% of those of PySCF with all electrons, though each metal had only two or three gases. No larger cell was tried, and no second code has repeated a film. Against hydroxyls' measured O 1s shifts in eight crystalline hydroxides and oxyhydroxides, r²SCAN's were 14% (0.16 eV) off on average, mostly too small, which passes our bar of 25%. LAK's and HSE06's were 12% off. In amorphous InGaZnO₄, ZnGa₂O₄ and ZnAl₂O₄, seven separations of O 1s from a metal's line, less the same in that metal's own oxide, were 92% (0.23 eV) off in r²SCAN, which misses that bar, though the sources themselves scatter by 0.1 to 0.3 eV. The shifts of metal–metal bonds in GaSe and InSe had the right sign and were 33% too small, but are too few for a test. No shift at a vacancy or a hydride was checked."], "members": [{"member": "cell 1, site 94, O 166 (In2)", "note": "Its form is shallow in r²SCAN, and may ionise in a larger cell. Its form leaves a lasting rearrangement of the film. Its form lies over another that a wider search found at its site.", "r²SCAN": 1.1, "LAK": 1.23, "HSE06": 1.1}, {"member": "cell 1, site 94, from a later search, O 166 (In2)", "note": "Its form leaves a lasting rearrangement of the film.", "r²SCAN": 0.85, "LAK": 1.0, "HSE06": 0.86}], "agreement": {"margin": 0.05, "all methods": {"on_each_member's_sign": {"agree": 2, "disagree": 0}, "on_each_pair's_order": {"agree": 1, "disagree": 0}}, "LAK against r²SCAN": {"on_each_member's_sign": {"agree": 2, "disagree": 0}, "on_each_pair's_order": {"agree": 1, "disagree": 0}, "mean_difference": 0.14, "mean_absolute_difference_as_percent_of_the_mean_size": 14.4, "mean_absolute_difference_in_changes_between_members_as_percent_of_their_mean_size": 8.0}, "HSE06 against r²SCAN": {"on_each_member's_sign": {"agree": 2, "disagree": 0}, "on_each_pair's_order": {"agree": 1, "disagree": 0}, "mean_difference": 0.005, "mean_absolute_difference_as_percent_of_the_mean_size": 0.5, "mean_absolute_difference_in_changes_between_members_as_percent_of_their_mean_size": 4.0}}}, {"quantity": "the Zn 2p shift of the nearest metal to an H on metal at charge 0, with the hole, in eV", "methods_and_checks": ["Plane-wave PAW DFT in VASP 6.6.1, with the potentials In_d, Ga_d_GW, Zn, O and H, at 450 eV, in a periodic amorphous cell of about 72 metal atoms, made self-consistent at the one k-point (¼, ¼, ¼). Each run begins with a rough one in PBEsol, which in a charged cell gives a BRMIX warning, as it starts from neutral atoms. Every run is a single point at a structure that r²SCAN relaxed in our DFT code, in a cell that a learned potential had quenched. A defect's structure is a minimum from a search about one site. It needn't be the lowest there, nor its charge the stable one. The cell has one defect for about 100 O, and a uniform background cancels any charge. Its O are matched to the perfect film's by the least movement, which also names any vacant site, and a distance from the defect is from the nearest of that site and its H. r²SCAN and LAK are meta-GGAs, and HSE06 is a screened hybrid. A shift is a core electron's binding energy, as XPS sees it, less its element's mean in the perfect cell. An initial-state shift has no hole, and is that of the depth of r²SCAN's 1s level, for the metals too. A shift with the hole comes from the cost in total energy of taking an electron from one atom's O 1s, In 3d, Ga 2p or Zn 2p shell and out of the cell, while the valence electrons relax, without spin, and the atoms and the other core electrons are held. That cost less the 1s level's depth is set against its mean over eight O, or two atoms of that metal, drawn at random from the perfect cell, and the difference is added to the initial-state shift. A defect's cell is aligned with the perfect one on the levels of the half of the atoms that lie furthest from the defect. The atoms described are any hydroxyl's O, the nearest metal to any H on metal and, where electrons are trapped, the nearby metal or pair of metals whose spheres gain most s electrons in r²SCAN. Beside an H, those must also match the metals that hold the electrons in our DFT code. If that leaves no O or no metal, the most changed one is added, which is that within 4 Å whose 1s level the defect moves most, up or down. In, Ga and Zn count as bonded to O within 2.65, 2.35 and 2.5 Å, and to H within 2.45, 2.2 and 2.25, and H to O within 1.3. An initial-state shift can have the wrong sign beside a defect: in our first 450 or so defects, r²SCAN's hole added 0.4 to 1.0 eV at a hydroxyl, and took 0.3 to 1.0 eV from a metal with trapped electrons, 0.2 ± 0.1 from a hydride's metal and 0.1 ± 0.2 from an O beside a vacancy. Beside a charged defect that was alone, with no free carriers, the shifts would be roughly 0.2 eV higher for each positive charge and lower for each negative one, which can be 100% of them, and that isn't added. The few drawn atoms leave the zero of the shifts with a hole unsure by about 0.04 eV, or 8% of a shift of 0.5 eV. In five defects' cells, a cutoff of 600 eV or four k-points moved r²SCAN's shifts by at most 0.01 eV, or 2% of their mean size. Between gases, such shifts were within about 5% of those of PySCF with all electrons, though each metal had only two or three gases. No larger cell was tried, and no second code has repeated a film. Against hydroxyls' measured O 1s shifts in eight crystalline hydroxides and oxyhydroxides, r²SCAN's were 14% (0.16 eV) off on average, mostly too small, which passes our bar of 25%. LAK's and HSE06's were 12% off. In amorphous InGaZnO₄, ZnGa₂O₄ and ZnAl₂O₄, seven separations of O 1s from a metal's line, less the same in that metal's own oxide, were 92% (0.23 eV) off in r²SCAN, which misses that bar, though the sources themselves scatter by 0.1 to 0.3 eV. The shifts of metal–metal bonds in GaSe and InSe had the right sign and were 33% too small, but are too few for a test. No shift at a vacancy or a hydride was checked."], "members": [{"member": "cell 2, site 136, Zn 52 (3 O and 1 H)", "note": "Its form leaves a lasting rearrangement of the film. Its form relaxes to another structure in HSE06.", "r²SCAN": 0.13, "LAK": 0.11, "HSE06": 0.13}, {"member": "cell 2, site 136, Zn 71 (2 O and 2 H)", "note": "Its form leaves a lasting rearrangement of the film. Its form relaxes to another structure in HSE06.", "r²SCAN": 0.48, "LAK": 0.45, "HSE06": 0.48}, {"member": "cell 2, site 148, Zn 50 (4 O and 1 H)", "r²SCAN": -0.43, "LAK": -0.43, "HSE06": -0.48}, {"member": "cell 3, site 151, Zn 48 (3 O and 2 H)", "note": "Its form leaves a lasting rearrangement of the film.", "r²SCAN": 0.65, "LAK": 0.68, "HSE06": 0.67}, {"member": "cell 4, site 130, Zn 59 (3 O and 1 H)", "r²SCAN": 0.04, "LAK": -0.01, "HSE06": 0.03}, {"member": "cell 4, site 130, Zn 70 (4 O and 1 H)", "r²SCAN": -0.04, "LAK": -0.04, "HSE06": -0.04}, {"member": "cell 5, site 102, Zn 52 (3 O and 1 H)", "r²SCAN": 0.24, "LAK": 0.2, "HSE06": 0.26}, {"member": "cell 5, site 102, Zn 68 (4 O and 1 H)", "r²SCAN": -0.4, "LAK": -0.43, "HSE06": -0.42}, {"member": "cell 6, site 119, Zn 52 (3 O and 1 H)", "r²SCAN": 0.41, "LAK": 0.4, "HSE06": 0.43}, {"member": "cell 6, site 132, Zn 63 (3 O and 2 H)", "r²SCAN": 0.11, "LAK": 0.08, "HSE06": 0.11}, {"member": "cell 6, site 132, Zn 71 (3 O and 1 H)", "r²SCAN": 0.19, "LAK": 0.18, "HSE06": 0.18}, {"member": "cell 7, site 117, Zn 69 (3 O and 1 H)", "note": "Its form leaves a lasting rearrangement of the film.", "r²SCAN": 0.2, "LAK": 0.17, "HSE06": 0.19}, {"member": "cell 8, site 114, Zn 55 (3 O and 1 H)", "r²SCAN": 0.42, "LAK": 0.41, "HSE06": 0.43}, {"member": "cell 8, site 155, Zn 65 (3 O and 1 H)", "note": "Its form leaves a lasting rearrangement of the film.", "r²SCAN": 0.16, "LAK": 0.14, "HSE06": 0.16}], "agreement": {"margin": 0.05, "all methods": {"on_each_member's_sign": {"agree": 12, "disagree": 0, "too_close_to_tell": 2}, "on_each_pair's_order": {"agree": 77, "disagree": 0, "too_close_to_tell": 14}}, "LAK against r²SCAN": {"on_each_member's_sign": {"agree": 12, "disagree": 0, "too_close_to_tell": 2}, "on_each_pair's_order": {"agree": 78, "disagree": 0, "too_close_to_tell": 13}, "mean_difference": -0.0179, "mean_absolute_difference_as_percent_of_the_mean_size": 7.9, "mean_absolute_difference_in_changes_between_members_as_percent_of_their_mean_size": 6.5}, "HSE06 against r²SCAN": {"on_each_member's_sign": {"agree": 12, "disagree": 0, "too_close_to_tell": 2}, "on_each_pair's_order": {"agree": 78, "disagree": 0, "too_close_to_tell": 13}, "mean_difference": -0.00214, "mean_absolute_difference_as_percent_of_the_mean_size": 4.4, "mean_absolute_difference_in_changes_between_members_as_percent_of_their_mean_size": 5.8}}}, {"quantity": "the Zn 2p shift of the nearest metal to an H on metal at charge +2, with the hole, in eV", "methods_and_checks": ["Plane-wave PAW DFT in VASP 6.6.1, with the potentials In_d, Ga_d_GW, Zn, O and H, at 450 eV, in a periodic amorphous cell of about 72 metal atoms, made self-consistent at the one k-point (¼, ¼, ¼). Each run begins with a rough one in PBEsol, which in a charged cell gives a BRMIX warning, as it starts from neutral atoms. Every run is a single point at a structure that r²SCAN relaxed in our DFT code, in a cell that a learned potential had quenched. A defect's structure is a minimum from a search about one site. It needn't be the lowest there, nor its charge the stable one. The cell has one defect for about 100 O, and a uniform background cancels any charge. Its O are matched to the perfect film's by the least movement, which also names any vacant site, and a distance from the defect is from the nearest of that site and its H. r²SCAN and LAK are meta-GGAs, and HSE06 is a screened hybrid. A shift is a core electron's binding energy, as XPS sees it, less its element's mean in the perfect cell. An initial-state shift has no hole, and is that of the depth of r²SCAN's 1s level, for the metals too. A shift with the hole comes from the cost in total energy of taking an electron from one atom's O 1s, In 3d, Ga 2p or Zn 2p shell and out of the cell, while the valence electrons relax, without spin, and the atoms and the other core electrons are held. That cost less the 1s level's depth is set against its mean over eight O, or two atoms of that metal, drawn at random from the perfect cell, and the difference is added to the initial-state shift. A defect's cell is aligned with the perfect one on the levels of the half of the atoms that lie furthest from the defect. The atoms described are any hydroxyl's O, the nearest metal to any H on metal and, where electrons are trapped, the nearby metal or pair of metals whose spheres gain most s electrons in r²SCAN. Beside an H, those must also match the metals that hold the electrons in our DFT code. If that leaves no O or no metal, the most changed one is added, which is that within 4 Å whose 1s level the defect moves most, up or down. In, Ga and Zn count as bonded to O within 2.65, 2.35 and 2.5 Å, and to H within 2.45, 2.2 and 2.25, and H to O within 1.3. An initial-state shift can have the wrong sign beside a defect: in our first 450 or so defects, r²SCAN's hole added 0.4 to 1.0 eV at a hydroxyl, and took 0.3 to 1.0 eV from a metal with trapped electrons, 0.2 ± 0.1 from a hydride's metal and 0.1 ± 0.2 from an O beside a vacancy. Beside a charged defect that was alone, with no free carriers, the shifts would be roughly 0.2 eV higher for each positive charge and lower for each negative one, which can be 100% of them, and that isn't added. The few drawn atoms leave the zero of the shifts with a hole unsure by about 0.04 eV, or 8% of a shift of 0.5 eV. In five defects' cells, a cutoff of 600 eV or four k-points moved r²SCAN's shifts by at most 0.01 eV, or 2% of their mean size. Between gases, such shifts were within about 5% of those of PySCF with all electrons, though each metal had only two or three gases. No larger cell was tried, and no second code has repeated a film. Against hydroxyls' measured O 1s shifts in eight crystalline hydroxides and oxyhydroxides, r²SCAN's were 14% (0.16 eV) off on average, mostly too small, which passes our bar of 25%. LAK's and HSE06's were 12% off. In amorphous InGaZnO₄, ZnGa₂O₄ and ZnAl₂O₄, seven separations of O 1s from a metal's line, less the same in that metal's own oxide, were 92% (0.23 eV) off in r²SCAN, which misses that bar, though the sources themselves scatter by 0.1 to 0.3 eV. The shifts of metal–metal bonds in GaSe and InSe had the right sign and were 33% too small, but are too few for a test. No shift at a vacancy or a hydride was checked."], "members": [{"member": "cell 3, site 151, Zn 48 (3 O and 1 H)", "note": "Its form leaves a lasting rearrangement of the film.", "r²SCAN": 1.3, "LAK": 1.32, "HSE06": 1.38}, {"member": "cell 4, site 130, Zn 70 (4 O and 1 H)", "r²SCAN": 0.15, "LAK": 0.16, "HSE06": 0.16}, {"member": "cell 5, site 102, Zn 52 (3 O and 1 H)", "r²SCAN": 0.41, "LAK": 0.39, "HSE06": 0.44}, {"member": "cell 6, site 119, Zn 52 (3 O and 1 H)", "r²SCAN": 0.52, "LAK": 0.53, "HSE06": 0.55}, {"member": "cell 6, site 132, Zn 71 (3 O and 1 H)", "r²SCAN": 0.44, "LAK": 0.45, "HSE06": 0.45}], "agreement": {"margin": 0.05, "all methods": {"on_each_member's_sign": {"agree": 5, "disagree": 0}, "on_each_pair's_order": {"agree": 9, "disagree": 0, "too_close_to_tell": 1}}, "LAK against r²SCAN": {"on_each_member's_sign": {"agree": 5, "disagree": 0}, "on_each_pair's_order": {"agree": 9, "disagree": 0, "too_close_to_tell": 1}, "mean_difference": 0.006, "mean_absolute_difference_as_percent_of_the_mean_size": 2.5, "mean_absolute_difference_in_changes_between_members_as_percent_of_their_mean_size": 3.3}, "HSE06 against r²SCAN": {"on_each_member's_sign": {"agree": 5, "disagree": 0}, "on_each_pair's_order": {"agree": 9, "disagree": 0, "too_close_to_tell": 1}, "mean_difference": 0.032, "mean_absolute_difference_as_percent_of_the_mean_size": 5.7, "mean_absolute_difference_in_changes_between_members_as_percent_of_their_mean_size": 6.6}}}]}